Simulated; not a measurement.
{"formula": "V6WMo3", "space_group": "P2_1/m", "property": "Bader charges", "method": {"name": "r²SCAN, with Bader's analysis of the density", "program": "our DFT code", "known_error": "In our tests on over 100 crystals, our DFT code's and VASP's mean charges of an element differed by 0.01 e in the median, and by about 0.3 e at most, in perchlorates, where our DFT code's match a calculation with all the electrons."}, "notes": ["Sites are numbered by element in the order of the structure's list, and are given only where an element's atoms differ by 0.05 e or more.", "A Bader charge is not an oxidation state: in a salt it's usually smaller, and in an alloy it also counts how the atoms share the space.", "Our own script averages the atoms' charges, and gives any maximum of the density on a bond between two like atoms of a non-metal or metalloid to those atoms.", "Electrons between the atoms, as in an electride, count as an atom's unless the density has a maximum there.", "The values leave out spin–orbit coupling.", "The remaining notes are on the crystal's structure and ground state.", "r²SCAN can give a metal moments that are too large, or that the real one lacks, and can choose the wrong order."], "values": {"mean_charges_e": {"V": 0.55, "W": -1.06, "Mo": -0.75}, "charges_of_unlike_sites_e": {"V1": 0.58, "V2": 0.63, "V3": 0.43, "V4": 0.49, "V5": 0.63, "V6": 0.54, "Mo1": -0.64, "Mo2": -0.91, "Mo3": -0.7}, "mean_basin_volumes_Å3": {"V": 11.2, "W": 20.0, "Mo": 18.2}}, "structure": {"cell": {"a": 7.472, "b": 4.301, "c": 9.157, "beta": 105.77}, "sites": [["V", "2e", 0.0502, 0.25, 0.4005], ["V", "2e", 0.2487, 0.25, -0.001], ["V", "2e", 0.3517, 0.25, 0.2978], ["V", "2e", 0.4496, 0.25, 0.5993], ["V", "2e", 0.6518, 0.25, 0.2016], ["V", "2e", 0.8501, 0.25, 0.7997], ["W", "2e", 0.551, 0.25, 0.8981], ["Mo", "2e", 0.1504, 0.25, 0.698], ["Mo", "2e", 0.7445, 0.25, 0.5031], ["Mo", "2e", 0.953, 0.25, 0.1022]], "relaxed_in": "r²SCAN", "starting_structure": "a calculated one from the Alexandria database"}, "ground_state": {"method": "r²SCAN", "program": "our DFT code", "energy_above_hull_meV_per_atom": 9, "magnetic_order": "ferromagnetic"}, "run_times": {"this_property": ["Our DFT code, r²SCAN single point with Bader charges (20 atoms, 400 k-points, spin-polarised): 6.5 min on 16 vCPUs (Intel Xeon)."]}}